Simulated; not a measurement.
{"formula": "MgTeCl6", "space_group": "C2/m", "property": "refractive index and optical absorption", "method": {"name": "r²SCAN+rVV10 by independent particles, moved to HSE06's gap, without excitons, local fields, phonons or spin–orbit coupling", "program": "dft", "known_error": "In our tests on 54 crystals with direct gaps over 1.2 eV, it missed the refractive index measured below the gap by 3% on average, while Abbe numbers were about a quarter too high, and absorption near the edge was often only half the measured."}, "notes": ["Local fields would lower the index and the absorption most for light polarised perpendicular to its layers. In our tests on four layered semiconductors, that index less the one within the layers was 0.2 to 0.6 too high, so a large birefringence may be half the real one, and a small one many times too small or of the wrong sign. If p, d or f levels of Te form a band edge, spin–orbit coupling mixes them, which can shrink the spread between polarisations.", "The onsets share the error of HSE06's gap. In our tests on 150 semiconductors to which it gave 1 to 4 eV, HSE06 missed the measured gap by 0.3 eV on average, and was up to about 1 eV too narrow in ionic ones.", "Coordinates of k are in the reciprocal axes of the conventional cell.", "The remaining notes are on the crystal's structure and ground state.", "The gap of a halide in r²SCAN+rVV10 is typically 25 to 35% too narrow, by our tests.", "With spin–orbit coupling a gap in r²SCAN+rVV10 is usually too narrow, so it needn't be nearer the real one than the gap without."], "caution": "Some of these results are doubtful; see the notes after them.", "structure": {"cell": {"a": 6.277, "b": 10.897, "c": 6.277, "beta": 108.41}, "sites": [["Mg", "2a", 0, 0, 0], ["Te", "2d", 0, 0.5, 0.5], ["Cl", "4i", 0.2526, 0, 0.7482], ["Cl", "8j", 0.2419, 0.159, 0.2422]], "relaxed_in": "r²SCAN+rVV10", "starting_structure": "a calculated one from the Alexandria database"}, "values": {"refractive_index_at_long_wavelengths": 2.14, "electronic_permittivity": 4.59, "refractive_index_at_589_nm": 2.27, "refractive_index_at_589_nm_by_polarisation": {"along b": 2.2, "at 32° from a": 2.3, "at 50° from c": 2.31}, "birefringence_at_long_wavelengths": 0.094, "birefringence_at_589_nm": 0.103, "abbe_number": 11, "onset_of_direct_absorption_at_1_per_μm_eV": 3.69, "onset_above_band_gap_eV": 0.46, "onset_of_direct_absorption_at_10_per_μm_eV": 3.77, "direct_absorption_at_589_nm_per_μm": 0, "efficiency_of_an_ideal_solar_cell_0.5_μm_thick_by_direct_absorption_percent": 0.5}, "ground_state": {"method": "r²SCAN+rVV10", "program": "dft", "energy_above_hull_meV_per_atom": 79, "magnetic_order": "none"}, "notes_on_the_results": {"notes": ["Every transition is moved up by 0.53 eV, which makes the least direct gap 3.69 eV, as in HSE06. The band gap in HSE06 is 3.23 eV, and without phonons nothing is absorbed between the two.", "The transition across r²SCAN+rVV10's least direct gap, at the zone-boundary point k = (0, 0, 0.5), is allowed: its Kane energy 2|p|²/m is 1.52 eV, as a mean over polarisations.", "Some polarisation reaches 1 per μm at 3.69 eV, and at 3.80 eV all of them do, a spread of 0.10 eV. The first polarisation lies nearly perpendicular to the bc plane and the last at 7° from c, 76° apart.", "Up to 11 eV, the mean ε₂, smoothed by 0.1 eV, has peaks of 11 at 4.0 eV and 7.7 at 5.9 eV.", "Spin–orbit coupling, which is left out, narrows the least direct gap by 0.33 eV, and may move the onsets by as much. A solar cell's efficiency could be far from this one."]}, "run_times": {"this_property": ["HSE06 single point with band energies (8 atoms, 45 k-points, bands at 7 k-points): 21 s on 16 vCPUs (Intel Xeon).", "r²SCAN+rVV10 single point with independent-particle optics (8 atoms, 100 k-points, 72 bands, k·p interpolation between the k-points): 37 s on 4 vCPUs (Intel Xeon).", "r²SCAN+rVV10 single point with independent-particle optics (8 atoms, 100 k-points, 1 k-point for the optics, 17 empty bands): 23 s on 4 vCPUs (Intel Xeon).", "Together these used 9.6 vCPU-minutes."]}}